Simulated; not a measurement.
{"formula": "NaMoO3F", "space_group": "P2_1/m", "property": "Bader charges", "method": {"name": "r²SCAN, with Bader's analysis of the density", "program": "our DFT code", "known_error": "In our tests on over 100 crystals, our DFT code's and VASP's mean charges of an element differed by 0.01 e in the median, and by about 0.3 e at most, in perchlorates, where our DFT code's match a calculation with all the electrons."}, "notes": ["Sites are numbered by element in the order of the structure's list, and are given only where an element's atoms differ by 0.05 e or more.", "A Bader charge is not an oxidation state: in a salt it's usually smaller, and in an alloy it also counts how the atoms share the space.", "Our own script averages the atoms' charges, and gives any maximum of the density on a bond between two like atoms of a non-metal or metalloid to those atoms.", "The remaining notes are on the crystal's structure and ground state.", "In a wide-gap oxide of Ti, V, Nb, Ta, Mo or W, the gap in r²SCAN is typically 0 to 15% below the measured edge of absorption, by our tests."], "values": {"mean_charges_e": {"Na": 0.91, "Mo": 2.82, "O": -0.98, "F": -0.8}, "charges_of_unlike_sites_e": {"O1": -0.85, "O2": -1.15, "O3": -0.92}, "mean_basin_volumes_Å3": {"Na": 8.4, "Mo": 9.3, "O": 16.1, "F": 14.6}}, "structure": {"cell": {"a": 6.497, "b": 3.677, "c": 7.222, "beta": 110.73}, "sites": [["Na", "2e", 0.0989, 0.25, 0.2027], ["Mo", "2e", 0.3909, 0.25, 0.7807], ["O", "2e", 0.2045, 0.25, 0.547], ["O", "2e", 0.5953, 0.25, 0.1311], ["O", "2e", 0.6385, 0.25, 0.7445], ["F", "2e", 0.1331, 0.25, 0.8967]], "relaxed_in": "r²SCAN", "starting_structure": "a calculated one from the Materials Project"}, "ground_state": {"method": "r²SCAN", "program": "our DFT code", "energy_above_hull_meV_per_atom": 0, "magnetic_order": "none"}, "run_times": {"this_property": ["Our DFT code, r²SCAN single point with Bader charges (12 atoms, 240 k-points): 10 s on 4 vCPUs (AMD EPYC)."]}}